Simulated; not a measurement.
{"formula": "LiCrF4", "space_group": "P2_1/c", "property": "effective masses", "method": {"name": "r²SCAN+U without spin–orbit coupling or phonons, as the bare bands' conductivity masses, averaged over each edge's carriers at 300 K", "program": "The DFT code and BoltzTraP2 26.3.1"}, "notes": ["A carrier's mass is the harmonic mean over directions.", "The distance to the next band is the least at one k-point, among the states within 0.1 eV of the edge.", "The moments are held in their order, which a real crystal may have lost at 300 K. Another order, even of nearly the same energy, can halve or double a heavy mass.", "Values are capped at 50 mₑ. A heavier mass is only rough, and the interpolation's noise can make it far too light.", "These masses can depend strongly on the U, and with the same U two codes differed by a quarter in one of our tests. Real carriers in such a crystal may hop as small polarons, which are left out.", "Coordinates of k are in the reciprocal axes of the conventional cell.", "The remaining notes are on the crystal's structure and ground state.", "In our tests on five chlorides and bromides, the gap in r²SCAN with a U was up to 1.5 eV too narrow. We have tested no fluoride, whose gap may be several eV too narrow.", "r²SCAN+U can choose the wrong magnetic order, or give one to a crystal that really has none."], "caution": "Some of these results are doubtful; see the notes after them.", "structure": {"cell": {"a": 5.517, "b": 4.577, "c": 5.481, "beta": 113.95}, "sites": [["Li", "2a", 0, 0, 0], ["Cr", "2d", 0.5, 0, 0.5], ["F", "4e", 0.1739, 0.1969, 0.3588], ["F", "4e", 0.3558, 0.7211, 0.6706]], "relaxed_in": "r²SCAN+U (U = 1 eV on Cr)", "starting_structure": "a calculated one from the Alexandria database"}, "values": {"electron_mass_mₑ": 3.0, "electron_masses_by_direction_mₑ": {"along c": 1.9, "along b": 2.2, "normal to the bc plane": "over 50"}, "electron_density_of_states_mass_mₑ": 5.3, "effective_density_of_conduction_states_at_300_K_per_cm3": 3e+20, "conduction_bottom_at": "zone-boundary point k = (0.5, 0, 0)", "distance_to_the_next_conduction_band_of_its_spin_eV": 0.61, "hole_mass_mₑ": 17, "hole_masses_by_direction_mₑ": {"at 3° from a": 6.6, "at 3° from the normal to the ab plane": "over 50", "along b": "over 50"}, "hole_density_of_states_mass_mₑ": 23, "effective_density_of_valence_states_at_300_K_per_cm3": 2.8e+21, "valence_top_at": "zone-boundary point k = (0.5, 0.5, 0)", "distance_to_the_next_valence_band_of_its_spin_eV": 0.1}, "ground_state": {"method": "r²SCAN+U", "program": "dft", "energy_above_hull_meV_per_atom": 6, "magnetic_order": "antiferromagnetic"}, "notes_on_the_results": {"notes": ["Electrons, whose edge lies at the zone-boundary point k = (0.5, 0, 0): 1.92 mₑ along c, 2.18 along b and 190 normal to the bc plane, with a harmonic mean of 3.04. Their density-of-states mass, with all bands and valleys, is 5.28 mₑ. At the edge's own wavevector, the next band of its spin lies 0.67 eV higher. Among the states within 0.1 eV of the edge, that vertical distance falls to about 0.61 eV.", "Holes, whose edge lies at the zone-boundary point k = (0.5, 0.5, 0): 6.60 mₑ at 3° from a, 67 at 3° from the normal to the ab plane and 84 along b, with a harmonic mean of 16.8. Their density-of-states mass, with all bands and valleys, is 23.0 mₑ. At the edge's own wavevector, the next band of its spin lies 0.19 eV lower. Among the states within 0.1 eV of the edge, that vertical distance falls to about 0.10 eV.", "The remaining notes are on the crystal's structure and ground state.", "The crystal lies 6 meV per atom above another structure of this formula, one built by analogy with a form of NaCrF₄, in space group P2_1/c too but with its atoms arranged differently."], "on_the_method": {"known_error": "We have no test on magnets or on bands as narrow as its electrons' and holes', whose masses depend strongly on the functional and the U, and whose real carriers often hop as small polarons."}}, "run_times": {"this_property": ["r²SCAN+U single point with band energies, 5 runs (12 atoms, 288 k-points, spin-polarised): from 12 s (bands at 33 k-points) to 48 s (bands at 211 k-points) on 16 vCPUs, summing to 2.2 min.", "BoltzTraP2, band interpolation and Boltzmann transport (12 atoms, 6 bands, 517 irreducible k-points): 13 s on 4 vCPUs (AMD EPYC).", "Together these used 36 vCPU-minutes."]}}